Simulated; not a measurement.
{"material": "Sc₃RuC₄ on 4H-SiC(0001)", "family": "contacts to silicon carbide", "design": {"semiconductor": "4H-SiC", "face": "(0001)", "contact": "Sc3RuC4"}, "name": "Sc₃RuC₄ on 4H-SiC(0001)", "semiconductor": "4H-SiC", "semiconductor_face": "(0001)", "contact": "Sc3RuC4", "contact_structure": "relaxed from COD 4302610", "contact_space_group": "Immm", "spin": "none, so any magnetic order is left out", "terminating_element": null, "segregated_element": null, "method": "Periodic cells of alternating semiconductor and contact, each with two interfaces and its own orientation of the contact, which takes the strain. The learned potential PET-MAD chose each cell's endings and arrangement. Our DFT code then relaxed all but the semiconductor's middle in r²SCAN (PAW, 480 eV). A barrier joins r²SCAN's Fermi level to the bulk's HSE06 band edges through the electrostatic potential in that middle, with spin–orbit coupling in the valence edge. It is the named face's, and the interface energy is the mean of that face's and the opposite one's. The interface energy is against the bulk semiconductor and the strained contact, whose strain energy is the learned potential's, at the chemical potentials given, which are in the middle of any range that is left free, and against the pure element for any added atoms. That with no reservoir has each cell at the potentials that favour it least, of those that the two crystals allow. A relaxation has settled once its forces are under 0.12 eV/Å and the next step promises under 0.03 eV, or once they are under 0.35 eV/Å and two steps have gained under 0.03 eV.", "check_against_measurements": {"summary": "This method failed its comparison with measurements on such contacts. Against 8 published barriers of cleanly laid or reacted contacts on bare 6H-SiC, it was 0.39 eV off (root mean square), and 0.18 eV too high on average. Seven more, on oxygen-covered 3C-SiC, were 0.71 eV too low. Over all 15, the difference between two contacts was 0.51 eV off, which is worse than the 0.41 eV of predicting none, and had the right sign in only 12 of 23 pairs that differ by 0.2 eV or more. Most compounds, and interface energies, are unchecked. The calculated gaps are 0.11 to 0.14 eV under the measured ones in Hara's thesis (Kyoto University). So these values are this method's, and aren't known to be a real contact's.", "properties": {}}, "notes": ["on this polar face the barrier is rough, as the potential's slope in the semiconductor's middle is followed in a straight line to the face", "every interface is clean and at 0 K; the search lets the outer 3 to 4 Å of each crystal mix, which for a reactive metal can take up most or all of the contact, as that may be only 11 Å thick", "the search is short and can miss the lowest arrangement, and the barriers have no image lowering or band bending", "the k-mesh is shifted to leave out the zone's centre, so states at a band's very edge aren't sampled; a negative barrier means that the Fermi level lies in the band, and its size is rough", "VASP supplied the band edges' small steps from the k-mesh to the true extrema, and the spin–orbit shift", "the search could add or remove outer atoms, so the element that meets the contact needn't be the one that usually ends this face"], "electron_barrier_eV": 1.35, "hole_barrier_eV": 1.79, "hse06_band_gap_eV": 3.14, "interface_energy_J_per_m2": 1.63, "interface_energy_with_no_reservoir_J_per_m2": 2.36, "values_are": "means over the cells", "cells_without_a_result": 0, "barrier_standard_error_eV": 0.19, "barrier_standard_error_is": "from the 0.27 eV by which such a contact's cells usually scatter", "chemical_potentials_against_the_elements_eV": {"Si": -0.36, "C": -0.36, "Sc": -0.64, "Ru": -1.92}, "cells": [{"contact_face": "(001)", "contact_strains_percent": [3.5, -4.2], "area_angstrom2": 73.7, "formula": "C129Ru10Sc39Si81", "electron_barrier_eV": 1.31, "hole_barrier_eV": 1.82, "interface_energy_J_per_m2": 1.59, "rough_electron_barrier_at_the_opposite_face_eV": 0.91, "k_mesh": [4, 4, 1], "largest_force_eV_per_angstrom": 0.268, "relaxation_settled": true, "thickest_mixed_layer_angstrom": 0.0, "contact_atoms": 97, "contact_atoms_over_3.6_angstrom_from_the_semiconductors": 70, "structure_from_the_learned_potential": {"lattice_angstrom": [[-1.538, 7.991, 0.0], [-9.227, 0.0, 0.0], [4.056, -3.897, 38.317]], "species": ["C", "C", "C", "C", "C", "C", "C", "C", "C", "C", "Sc", "Sc", "Sc", "Sc", "Sc", "Sc", "Sc", "Sc", "Sc", "C", "C", "C", "C", "C", "C", "C", "C", "C", "Si", "Si", "Si", "Si", "Si", "Si", "Si", "Si", "Si", "C", "C", "C", "C", "C", "C", "C", "C", "C", "Si", "Si", "Si", "Si", "Si", "Si", "Si", "Si", "Si", "C", "C", "C", "C", "C", "C", "C", "C", "C", "Si", "Si", "Si", "Si", "Si", "Si", "Si", "Si", "Si", "C", "C", "C", "C", "C", "C", "C", "C", "C", "Si", "Si", "Si", "Si", "Si", "Si", "Si", "Si", "Si", "C", "C", "C", "C", "C", "C", "C", "C", "C", "Si", "Si", "Si", "Si", "Si", "Si", "Si", "Si", "Si", "C", "C", "C", "C", "C", "C", "C", "C", "C", "Si", "Si", "Si", "Si", "Si", "Si", "Si", "Si", "Si", "C", "C", "C", "C", "C", "C", "C", "C", "C", "Si", "Si", "Si", "Si", "Si", "Si", "Si", "Si", "Si", "C", "C", "C", "C", "C", "C", "C", "C", "C", "Si", "Si", "Si", "Si", "Si", "Si", "Si", "Si", "Si", "C", "C", "C", "C", "C", "C", "C", "C", "C", "Si", "Si", "Si", "Si", "Si", "Si", "Si", "Si", "Si", "C", "C", "C", "C", "C", "C", "C", "C", "Sc", "Sc", "Sc", "Sc", "Sc", "Sc", "Sc", "Sc", "Sc", "Sc", "C", "C", "C", "C", "C", "C", "C", "C", "C", "C", "Ru", "Ru", "Ru", "Ru", "Ru", "Sc", "Sc", "Sc", "Sc", "Sc", "C", "C", "C", "C", "C", "C", "C", "C", "C", "C", "Sc", "Sc", "Sc", "Sc", "Sc", "Sc", "Sc", "Sc", "Sc", "Sc", "C", "C", "C", "C", "C", "C", "C", "C", "C", "C", "Ru", "Ru", "Ru", "Ru", "Ru", "Sc", "Sc", "Sc", "Sc", "Sc"], "cartesian_positions_angstrom": [[-1.738, 0.024, -13.885], [-4.265, 1.446, -13.809], [-3.207, 4.965, -13.868], [-9.93, 3.496, -13.729], [-7.075, 6.095, -13.743], [-1.871, 7.919, -13.794], [-8.462, 6.7, -13.725], [-8.536, 2.919, -13.696], [-5.684, 1.766, -13.704], [-4.567, 4.623, -13.698], [-7.688, 0.85, -12.79], [-1.439, 5.928, -12.852], [-6.337, 3.795, -12.778], [-4.807, 6.589, -12.873], [-3.046, 3.434, -12.403], [-1.402, 0.867, -11.953], [-4.759, 0.975, -11.809], [-7.75, 6.257, -11.737], [-9.176, 3.528, -11.728], [-3.072, 5.292, -10.523], [-3.062, 0.001, -10.5], [-6.146, 5.326, -10.456], [-4.62, 2.674, -10.444], [-1.534, 2.66, -10.406], [-9.254, 5.34, -10.381], [-1.548, 7.988, -10.419], [-6.192, 0.022, -10.374], [-7.674, 2.658, -10.375], [-4.612, 4.45, -9.853], [-3.079, 7.03, -9.831], [-1.59, 4.471, -9.757], [-6.09, 7.082, -9.744], [-3.065, 1.802, -9.748], [-9.294, 7.133, -9.721], [-7.627, 4.423, -9.698], [-6.188, 1.81, -9.712], [-9.19, 1.731, -9.703], [-4.611, 4.438, -7.924], [-3.081, 7.091, -7.921], [-6.148, 7.103, -7.879], [-1.546, 4.436, -7.879], [-3.077, 1.765, -7.881], [-9.235, 7.107, -7.857], [-7.688, 4.443, -7.846], [-6.146, 1.779, -7.852], [-9.228, 1.773, -7.848], [-4.606, 6.201, -7.254], [-3.085, 3.552, -7.25], [-1.542, 0.869, -7.246], [-1.549, 6.212, -7.238], [-7.692, 6.222, -7.231], [-4.611, 0.885, -7.232], [-9.237, 3.555, -7.23], [-6.135, 3.559, -7.23], [-7.686, 0.889, -7.212], [-1.542, 6.216, -5.353], [-1.54, 0.882, -5.359], [-3.079, 3.549, -5.36], [-7.689, 6.218, -5.35], [-7.688, 0.889, -5.339], [-9.23, 3.553, -5.349], [-4.611, 6.212, -5.362], [-4.612, 0.885, -5.351], [-6.147, 3.554, -5.348], [-9.229, 7.102, -4.718], [-9.231, 1.775, -4.72], [-1.542, 4.439, -4.721], [-6.148, 7.101, -4.721], [-6.148, 1.777, -4.717], [-7.689, 4.44, -4.72], [-3.078, 7.101, -4.72], [-3.075, 1.774, -4.723], [-4.611, 4.44, -4.72], [-9.227, 7.103, -2.836], [-9.227, 1.776, -2.836], [-1.538, 4.44, -2.836], [-6.152, 7.103, -2.836], [-6.152, 1.776, -2.836], [-7.69, 4.44, -2.836], [-3.076, 7.103, -2.836], [-3.076, 1.776, -2.836], [-4.614, 4.44, -2.836], [-6.152, 0.0, -2.205], [-7.69, 2.664, -2.205], [-9.227, 5.327, -2.205], [-3.076, 0.0, -2.205], [-4.614, 2.664, -2.205], [-6.152, 5.327, -2.205], [0.0, 0.0, -2.205], [-1.538, 2.664, -2.205], [-3.076, 5.327, -2.205], [-6.152, 0.0, -0.312], [-7.69, 2.664, -0.312], [-9.227, 5.327, -0.312], [-3.076, 0.0, -0.312], [-4.614, 2.664, -0.312], [-6.152, 5.327, -0.312], [0.0, 0.0, -0.312], [-1.538, 2.664, -0.312], [-3.076, 5.327, -0.312], [-9.227, 7.103, 0.312], [-9.227, 1.776, 0.312], [-1.538, 4.44, 0.312], [-6.152, 7.103, 0.312], [-6.152, 1.776, 0.312], [-7.69, 4.44, 0.312], [-3.076, 7.103, 0.312], [-3.076, 1.776, 0.312], [-4.614, 4.44, 0.312], [-9.227, 7.103, 2.199], [-9.227, 1.776, 2.199], [-1.538, 4.44, 2.199], [-6.152, 7.103, 2.199], [-6.152, 1.776, 2.199], [-7.69, 4.44, 2.199], [-3.076, 7.103, 2.199], [-3.076, 1.776, 2.199], [-4.614, 4.44, 2.199], [-1.538, 6.215, 2.83], [-1.538, 0.888, 2.83], [-3.076, 3.552, 2.83], [-7.69, 6.215, 2.83], [-7.69, 0.888, 2.83], [-9.227, 3.552, 2.83], [-4.614, 6.215, 2.83], [-4.614, 0.888, 2.83], [-6.152, 3.552, 2.83], [-1.541, 6.215, 4.73], [-1.533, 0.887, 4.721], [-3.072, 3.551, 4.739], [-7.683, 6.221, 4.735], [-7.697, 0.886, 4.72], [-9.22, 3.561, 4.733], [-4.616, 6.218, 4.721], [-4.607, 0.883, 4.736], [-6.158, 3.553, 4.723], [-9.228, 7.102, 5.341], [-9.23, 1.784, 5.342], [-1.528, 4.442, 5.356], [-6.141, 7.098, 5.37], [-6.159, 1.771, 5.326], [-7.683, 4.452, 5.366], [-3.085, 7.104, 5.341], [-3.061, 1.768, 5.352], [-4.624, 4.444, 5.335], [-6.166, 1.769, 7.2], [-4.635, 4.442, 7.217], [-9.229, 7.107, 7.228], [-3.096, 7.098, 7.233], [-9.239, 1.788, 7.236], [-3.048, 1.763, 7.256], [-1.517, 4.453, 7.26], [-7.681, 4.463, 7.279], [-6.134, 7.089, 7.29], [-4.616, 2.652, 7.771], [-1.554, 7.989, 7.818], [-3.092, 5.31, 7.821], [-7.684, 7.987, 7.844], [-7.696, 2.675, 7.848], [-1.528, 2.689, 7.897], [-9.209, 5.36, 7.918], [-4.609, 7.985, 7.929], [-6.143, 5.319, 7.961], [-4.606, 2.622, 9.597], [-3.119, 5.282, 9.679], [-1.602, 7.992, 9.679], [-7.672, 7.995, 9.718], [-7.725, 2.676, 9.731], [-9.198, 5.425, 9.865], [-1.528, 2.736, 9.869], [-4.608, 7.984, 9.929], [-6.135, 5.29, 9.97], [-6.145, 1.798, 10.239], [-9.231, 1.744, 10.351], [-4.565, 4.28, 10.378], [-3.056, 7.002, 10.366], [-9.266, 7.311, 10.38], [-3.119, 1.831, 10.377], [-1.563, 4.595, 10.396], [-7.728, 4.388, 10.577], [-6.212, 7.135, 10.589], [-8.976, 1.322, 12.172], [-2.746, 6.368, 12.182], [-3.432, 2.275, 12.194], [-8.023, 0.288, 12.197], [-1.836, 5.29, 12.207], [-4.338, 3.358, 12.22], [-7.803, 4.217, 12.444], [-6.337, 7.245, 12.454], [-5.643, 5.054, 12.803], [-2.656, 0.135, 12.797], [-0.947, 3.236, 12.832], [-6.286, 1.708, 12.913], [-8.852, 6.299, 12.916], [-2.554, 5.705, 14.318], [-8.939, 0.766, 14.332], [-3.78, 2.665, 14.372], [-7.782, 4.013, 14.576], [-6.524, 7.355, 14.588], [-3.022, 0.433, 15.138], [-9.739, 2.971, 15.128], [-5.831, 5.178, 15.194], [-1.788, 3.543, 15.11], [-3.286, 7.866, 15.108], [-7.038, 1.901, 15.157], [-5.686, 1.508, 15.167], [-9.804, 6.679, 15.153], [-8.486, 6.207, 15.206], [-4.519, 4.734, 15.169], [-7.173, 5.659, 16.812], [-1.92, 7.293, 16.734], [-4.327, 1.054, 16.777], [-8.406, 2.402, 16.773], [-3.154, 4.114, 16.75], [-6.966, 0.093, 16.805], [-1.755, 1.701, 16.754], [-5.776, 3.314, 16.809], [-9.788, 4.865, 16.787], [-4.543, 6.536, 16.796], [-5.799, 5.188, 18.39], [-9.815, 6.754, 18.362], [-3.032, 0.394, 18.38], [-7.04, 1.951, 18.387], [-1.814, 3.561, 18.38], [-8.502, 6.234, 18.386], [-3.272, 7.827, 18.376], [-5.712, 1.464, 18.391], [-9.735, 3.025, 18.384], [-4.494, 4.649, 18.379], [-6.534, 7.313, 19.133], [-9.01, 0.895, 19.136], [-3.755, 2.517, 19.152], [-7.769, 4.086, 19.132], [-2.542, 5.701, 19.135], [-9.153, 6.502, 20.618], [-2.408, 0.084, 20.632], [-6.354, 1.712, 20.636], [-1.174, 3.295, 20.644], [-5.142, 4.917, 20.63], [-7.198, 7.578, 21.402], [-0.457, 1.133, 21.367], [-4.391, 2.793, 21.425], [-8.396, 4.405, 21.325], [-3.207, 5.938, 21.405], [-8.356, 0.638, 21.342], [-3.123, 2.211, 21.425], [-7.07, 3.893, 21.355], [-1.894, 5.423, 21.368], [-5.898, 7.049, 21.417], [-7.04, 0.158, 22.987], [-1.84, 1.521, 23.003], [-5.668, 3.469, 22.999], [-9.746, 4.906, 22.956], [-4.579, 6.448, 23.044], [-8.345, 2.55, 22.77], [-3.046, 4.065, 23.108], [-7.228, 5.759, 23.021], [-1.912, 7.248, 22.931], [-4.454, 0.912, 23.139]]}, "structure_relaxed_in_r2scan": {"lattice_angstrom": [[-1.538, 7.991, 0.0], [-9.227, 0.0, 0.0], [3.964, -3.931, 38.45]], "species": ["C", "C", "C", "C", "C", "C", "C", "C", "C", "C", "Sc", "Sc", "Sc", "Sc", "Sc", "Sc", "Sc", "Sc", "Sc", "C", "C", "C", "C", "C", "C", "C", "C", "C", "Si", "Si", "Si", "Si", "Si", "Si", "Si", "Si", "Si", "C", "C", "C", "C", "C", "C", "C", "C", "C", "Si", "Si", "Si", "Si", "Si", "Si", "Si", "Si", "Si", "C", "C", "C", "C", "C", "C", "C", "C", "C", "Si", "Si", "Si", "Si", "Si", "Si", "Si", "Si", "Si", "C", "C", "C", "C", "C", "C", "C", "C", "C", "Si", "Si", "Si", "Si", "Si", "Si", "Si", "Si", "Si", "C", "C", "C", "C", "C", "C", "C", "C", "C", "Si", "Si", "Si", "Si", "Si", "Si", "Si", "Si", "Si", "C", "C", "C", "C", "C", "C", "C", "C", "C", "Si", "Si", "Si", "Si", "Si", "Si", "Si", "Si", "Si", "C", "C", "C", "C", "C", "C", "C", "C", "C", "Si", "Si", "Si", "Si", "Si", "Si", "Si", "Si", "Si", "C", "C", "C", "C", "C", "C", "C", "C", "C", "Si", "Si", "Si", "Si", "Si", "Si", "Si", "Si", "Si", "C", "C", "C", "C", "C", "C", "C", "C", "C", "Si", "Si", "Si", "Si", "Si", "Si", "Si", "Si", "Si", "C", "C", "C", "C", "C", "C", "C", "C", "Sc", "Sc", "Sc", "Sc", "Sc", "Sc", "Sc", "Sc", "Sc", "Sc", "C", "C", "C", "C", "C", "C", "C", "C", "C", "C", "Ru", "Ru", "Ru", "Ru", "Ru", "Sc", "Sc", "Sc", "Sc", "Sc", "C", "C", "C", "C", "C", "C", "C", "C", "C", "C", "Sc", "Sc", "Sc", "Sc", "Sc", "Sc", "Sc", "Sc", "Sc", "Sc", "C", "C", "C", "C", "C", "C", "C", "C", "C", "C", "Ru", "Ru", "Ru", "Ru", "Ru", "Sc", "Sc", "Sc", "Sc", "Sc"], "cartesian_positions_angstrom": [[-1.663, 0.025, -13.946], [-4.185, 1.309, -13.856], [-3.1, 4.953, -13.895], [-9.742, 3.617, -13.843], [-7.03, 6.133, -13.807], [-1.795, 7.975, -13.843], [-8.381, 6.733, -13.816], [-8.408, 3.002, -13.763], [-5.565, 1.747, -13.763], [-4.49, 4.665, -13.746], [-7.608, 0.87, -13.031], [-1.334, 5.903, -13.092], [-6.25, 3.824, -12.931], [-4.803, 6.7, -13.102], [-3.1, 3.533, -12.334], [-1.349, 0.809, -11.992], [-4.768, 0.993, -11.819], [-7.726, 6.251, -11.778], [-9.125, 3.486, -11.766], [-3.086, 5.286, -10.479], [-3.077, 0.006, -10.504], [-6.175, 5.318, -10.423], [-4.625, 2.675, -10.425], [-1.543, 2.653, -10.434], [-9.254, 5.328, -10.404], [-1.56, 7.994, -10.382], [-6.188, 0.018, -10.384], [-7.695, 2.662, -10.334], [-4.629, 4.454, -9.838], [-3.085, 7.028, -9.833], [-1.585, 4.466, -9.78], [-6.1, 7.081, -9.761], [-3.068, 1.792, -9.762], [-9.298, 7.126, -9.756], [-7.648, 4.425, -9.696], [-6.2, 1.806, -9.726], [-9.209, 1.73, -9.704], [-4.624, 4.436, -7.902], [-3.092, 7.09, -7.908], [-6.152, 7.104, -7.878], [-1.545, 4.43, -7.882], [-3.078, 1.767, -7.881], [-9.238, 7.101, -7.868], [-7.7, 4.444, -7.834], [-6.152, 1.775, -7.851], [-9.239, 1.775, -7.837], [-4.614, 6.201, -7.252], [-3.089, 3.554, -7.257], [-1.548, 0.868, -7.247], [-1.553, 6.21, -7.253], [-7.698, 6.223, -7.238], [-4.616, 0.886, -7.241], [-9.243, 3.553, -7.228], [-6.145, 3.556, -7.232], [-7.693, 0.884, -7.227], [-1.545, 6.213, -5.355], [-1.544, 0.88, -5.351], [-3.081, 3.548, -5.357], [-7.692, 6.22, -5.346], [-7.692, 0.886, -5.34], [-9.234, 3.552, -5.34], [-4.617, 6.211, -5.354], [-4.614, 0.885, -5.349], [-6.153, 3.551, -5.342], [-9.233, 7.101, -4.722], [-9.233, 1.774, -4.723], [-1.545, 4.438, -4.724], [-6.152, 7.102, -4.723], [-6.152, 1.775, -4.721], [-7.692, 4.44, -4.722], [-3.081, 7.099, -4.724], [-3.078, 1.774, -4.725], [-4.615, 4.438, -4.723], [-9.227, 7.103, -2.836], [-9.227, 1.776, -2.836], [-1.538, 4.44, -2.836], [-6.152, 7.103, -2.836], [-6.152, 1.776, -2.836], [-7.69, 4.44, -2.836], [-3.076, 7.103, -2.836], [-3.076, 1.776, -2.836], [-4.614, 4.44, -2.836], [-6.152, 0.0, -2.205], [-7.69, 2.664, -2.205], [-9.227, 5.327, -2.205], [-3.076, 0.0, -2.205], [-4.614, 2.664, -2.205], [-6.152, 5.327, -2.205], [0.0, 0.0, -2.205], [-1.538, 2.664, -2.205], [-3.076, 5.327, -2.205], [-6.152, 0.0, -0.312], [-7.69, 2.664, -0.312], [-9.227, 5.327, -0.312], [-3.076, 0.0, -0.312], [-4.614, 2.664, -0.312], [-6.152, 5.327, -0.312], [0.0, 0.0, -0.312], [-1.538, 2.664, -0.312], [-3.076, 5.327, -0.312], [-9.227, 7.103, 0.312], [-9.227, 1.776, 0.312], [-1.538, 4.44, 0.312], [-6.152, 7.103, 0.312], [-6.152, 1.776, 0.312], [-7.69, 4.44, 0.312], [-3.076, 7.103, 0.312], [-3.076, 1.776, 0.312], [-4.614, 4.44, 0.312], [-9.227, 7.103, 2.199], [-9.227, 1.776, 2.199], [-1.538, 4.44, 2.199], [-6.152, 7.103, 2.199], [-6.152, 1.776, 2.199], [-7.69, 4.44, 2.199], [-3.076, 7.103, 2.199], [-3.076, 1.776, 2.199], [-4.614, 4.44, 2.199], [-1.538, 6.215, 2.83], [-1.538, 0.888, 2.83], [-3.076, 3.552, 2.83], [-7.69, 6.215, 2.83], [-7.69, 0.888, 2.83], [-9.227, 3.552, 2.83], [-4.614, 6.215, 2.83], [-4.614, 0.888, 2.83], [-6.152, 3.552, 2.83], [-1.541, 6.217, 4.722], [-1.533, 0.89, 4.713], [-3.074, 3.554, 4.732], [-7.683, 6.222, 4.728], [-7.695, 0.888, 4.713], [-9.219, 3.56, 4.725], [-4.616, 6.219, 4.714], [-4.609, 0.887, 4.73], [-6.157, 3.554, 4.716], [-9.227, 7.105, 5.342], [-9.229, 1.784, 5.344], [-1.528, 4.444, 5.352], [-6.142, 7.102, 5.37], [-6.16, 1.775, 5.333], [-7.682, 4.452, 5.366], [-3.084, 7.108, 5.341], [-3.062, 1.771, 5.351], [-4.626, 4.448, 5.338], [-6.165, 1.778, 7.199], [-4.634, 4.448, 7.212], [-9.227, 7.116, 7.218], [-3.094, 7.104, 7.223], [-9.235, 1.787, 7.228], [-3.051, 1.77, 7.242], [-1.52, 4.455, 7.241], [-7.68, 4.462, 7.268], [-6.137, 7.099, 7.28], [-4.615, 2.658, 7.784], [-1.554, 7.99, 7.825], [-3.089, 5.317, 7.815], [-7.685, 8.0, 7.855], [-7.697, 2.676, 7.864], [-1.527, 2.693, 7.889], [-9.211, 5.366, 7.9], [-4.609, 7.995, 7.926], [-6.146, 5.328, 7.955], [-4.61, 2.636, 9.603], [-3.119, 5.298, 9.664], [-1.608, 7.994, 9.681], [-7.685, 8.021, 9.717], [-7.735, 2.68, 9.734], [-9.211, 5.429, 9.826], [-1.532, 2.743, 9.842], [-4.614, 8.0, 9.909], [-6.15, 5.308, 9.96], [-6.152, 1.824, 10.321], [-9.242, 1.752, 10.354], [-4.562, 4.309, 10.348], [-3.067, 7.014, 10.382], [-9.261, 7.302, 10.362], [-3.109, 1.849, 10.371], [-1.563, 4.604, 10.382], [-7.76, 4.398, 10.555], [-6.229, 7.167, 10.59], [-9.052, 1.319, 12.182], [-2.793, 6.374, 12.19], [-3.421, 2.264, 12.209], [-8.023, 0.358, 12.224], [-1.839, 5.317, 12.199], [-4.364, 3.298, 12.265], [-7.878, 4.271, 12.418], [-6.371, 7.286, 12.455], [-5.749, 5.017, 12.708], [-2.659, 0.124, 12.89], [-0.983, 3.252, 12.889], [-6.188, 1.534, 12.946], [-8.942, 6.308, 12.961], [-2.578, 5.723, 14.302], [-8.923, 0.802, 14.356], [-3.786, 2.636, 14.408], [-7.765, 3.996, 14.559], [-6.527, 7.289, 14.622], [-3.04, 0.398, 15.201], [-9.718, 3.013, 15.17], [-5.821, 5.122, 15.197], [-1.801, 3.505, 15.134], [-3.289, 7.851, 15.149], [-7.021, 1.888, 15.19], [-5.683, 1.451, 15.227], [-9.822, 6.66, 15.171], [-8.497, 6.195, 15.232], [-4.508, 4.694, 15.221], [-7.217, 5.545, 16.836], [-1.938, 7.261, 16.772], [-4.309, 1.067, 16.819], [-8.361, 2.514, 16.815], [-3.171, 4.062, 16.784], [-6.964, 0.072, 16.822], [-1.708, 1.676, 16.776], [-5.765, 3.285, 16.838], [-9.831, 4.885, 16.79], [-4.582, 6.516, 16.823], [-5.808, 5.152, 18.421], [-9.815, 6.742, 18.398], [-3.028, 0.382, 18.404], [-7.032, 1.938, 18.424], [-1.807, 3.552, 18.415], [-8.504, 6.215, 18.41], [-3.271, 7.815, 18.403], [-5.708, 1.446, 18.424], [-9.73, 3.023, 18.417], [-4.49, 4.633, 18.41], [-6.537, 7.294, 19.162], [-8.999, 0.879, 19.166], [-3.747, 2.507, 19.189], [-7.769, 4.086, 19.184], [-2.544, 5.689, 19.166], [-9.154, 6.491, 20.656], [-2.4, 0.08, 20.666], [-6.363, 1.701, 20.672], [-1.157, 3.276, 20.68], [-5.138, 4.911, 20.658], [-7.195, 7.552, 21.431], [-0.458, 1.106, 21.402], [-4.395, 2.778, 21.448], [-8.39, 4.388, 21.391], [-3.192, 5.939, 21.441], [-8.358, 0.62, 21.393], [-3.112, 2.214, 21.443], [-7.066, 3.878, 21.398], [-1.892, 5.424, 21.423], [-5.897, 7.042, 21.45], [-7.052, 0.073, 23.016], [-1.825, 1.506, 23.033], [-5.666, 3.512, 23.015], [-9.735, 4.914, 23.006], [-4.571, 6.433, 23.065], [-8.318, 2.513, 22.854], [-3.04, 4.025, 23.121], [-7.212, 5.755, 23.086], [-1.924, 7.228, 23.049], [-4.452, 0.947, 23.128]]}}, {"contact_face": "(001)", "contact_strains_percent": [1.8, -5.4], "area_angstrom2": 57.4, "formula": "C100Ru8Sc30Si63", "electron_barrier_eV": 1.38, "hole_barrier_eV": 1.75, "interface_energy_J_per_m2": 1.67, "rough_electron_barrier_at_the_opposite_face_eV": 1.4, "k_mesh": [6, 4, 1], "largest_force_eV_per_angstrom": 0.127, "relaxation_settled": true, "thickest_mixed_layer_angstrom": 0.0, "contact_atoms": 75, "contact_atoms_over_3.6_angstrom_from_the_semiconductors": 52, "structure_from_the_learned_potential": {"lattice_angstrom": [[0.0, 5.327, 0.0], [-10.765, -2.664, 0.0], [2.287, -0.796, 38.194]], "species": ["C", "C", "C", "C", "C", "C", "C", "C", "Sc", "Sc", "Sc", "Sc", "Sc", "Sc", "C", "C", "C", "C", "C", "C", "C", "Si", "Si", "Si", "Si", "Si", "Si", "Si", "C", "C", "C", "C", "C", "C", "C", "Si", "Si", "Si", "Si", "Si", "Si", "Si", "C", "C", "C", "C", "C", "C", "C", "Si", "Si", "Si", "Si", "Si", "Si", "Si", "C", "C", "C", "C", "C", "C", "C", "Si", "Si", "Si", "Si", "Si", "Si", "Si", "C", "C", "C", "C", "C", "C", "C", "Si", "Si", "Si", "Si", "Si", "Si", "Si", "C", "C", "C", "C", "C", "C", "C", "Si", "Si", "Si", "Si", "Si", "Si", "Si", "C", "C", "C", "C", "C", "C", "C", "Si", "Si", "Si", "Si", "Si", "Si", "Si", "C", "C", "C", "C", "C", "C", "C", "Si", "Si", "Si", "Si", "Si", "Si", "Si", "C", "C", "C", "C", "C", "C", "C", "Si", "Si", "Si", "Si", "Si", "Si", "Si", "C", "C", "C", "C", "C", "Sc", "Sc", "Sc", "Sc", "Sc", "Sc", "Sc", "Sc", "C", "C", "C", "C", "C", "C", "C", "C", "Ru", "Ru", "Ru", "Ru", "Sc", "Sc", "Sc", "Sc", "C", "C", "C", "C", "C", "C", "C", "C", "Sc", "Sc", "Sc", "Sc", "Sc", "Sc", "Sc", "Sc", "C", "C", "C", "C", "C", "C", "C", "C", "Ru", "Ru", "Ru", "Ru", "Sc", "Sc", "Sc", "Sc"], "cartesian_positions_angstrom": [[-10.739, 2.397, -13.69], [-6.172, 2.084, -13.667], [-2.604, 3.022, -13.667], [-3.546, 4.152, -13.663], [-8.99, 0.032, -13.631], [-7.899, -0.852, -13.581], [-5.478, 0.914, -13.58], [-0.663, 0.913, -13.555], [-3.109, 0.914, -12.807], [-5.847, -1.306, -12.615], [-0.232, 3.146, -12.588], [-7.536, 0.944, -12.069], [-9.411, -1.848, -12.059], [-3.042, 3.582, -11.624], [-7.712, 2.631, -10.484], [-9.245, -0.043, -10.466], [-6.198, -0.003, -10.445], [-4.607, 2.698, -10.428], [-3.058, 0.031, -10.399], [-1.521, 2.688, -10.373], [-10.721, 2.656, -10.371], [-6.13, 1.792, -9.818], [-7.7, -0.933, -9.795], [-0.018, 1.766, -9.766], [-9.246, 1.722, -9.765], [-4.671, -0.819, -9.752], [-1.456, 4.497, -9.72], [-3.062, 1.749, -9.723], [-6.154, 1.773, -7.91], [-7.699, -0.906, -7.898], [-9.217, 1.752, -7.876], [-4.625, -0.876, -7.875], [-10.763, -0.89, -7.867], [-3.078, 1.785, -7.854], [-1.535, 4.45, -7.847], [-7.683, 0.872, -7.258], [-9.229, -1.792, -7.251], [-6.16, 3.544, -7.254], [-3.08, 3.565, -7.239], [-4.622, 0.897, -7.238], [-10.759, 0.881, -7.231], [-1.533, 0.896, -7.222], [-1.538, 0.892, -5.339], [-9.226, -1.78, -5.355], [-10.763, 0.887, -5.343], [-6.153, 3.548, -5.359], [-7.684, 0.882, -5.36], [-3.078, 3.556, -5.35], [-4.617, 0.89, -5.35], [-10.761, -0.89, -4.721], [-7.689, -0.892, -4.727], [-9.223, 1.772, -4.726], [-4.617, -0.888, -4.725], [-6.154, 1.774, -4.724], [-1.538, 4.44, -4.721], [-3.078, 1.779, -4.722], [-10.765, -0.888, -2.836], [-7.69, -0.888, -2.836], [-9.227, 1.776, -2.836], [-4.614, -0.888, -2.836], [-6.152, 1.776, -2.836], [-1.538, 4.44, -2.836], [-3.076, 1.776, -2.836], [-9.227, 0.0, -2.205], [-6.152, 0.0, -2.205], [-7.69, 2.664, -2.205], [-3.076, 0.0, -2.205], [-4.614, 2.664, -2.205], [0.0, 0.0, -2.205], [-1.538, 2.664, -2.205], [-9.227, 0.0, -0.312], [-6.152, 0.0, -0.312], [-7.69, 2.664, -0.312], [-3.076, 0.0, -0.312], [-4.614, 2.664, -0.312], [0.0, 0.0, -0.312], [-1.538, 2.664, -0.312], [-10.765, -0.888, 0.312], [-7.69, -0.888, 0.312], [-9.227, 1.776, 0.312], [-4.614, -0.888, 0.312], [-6.152, 1.776, 0.312], [-1.538, 4.44, 0.312], [-3.076, 1.776, 0.312], [-10.765, -0.888, 2.199], [-7.69, -0.888, 2.199], [-9.227, 1.776, 2.199], [-4.614, -0.888, 2.199], [-6.152, 1.776, 2.199], [-1.538, 4.44, 2.199], [-3.076, 1.776, 2.199], [-1.538, 0.888, 2.83], [-9.227, -1.776, 2.83], [-10.765, 0.888, 2.83], [-6.152, 3.552, 2.83], [-7.69, 0.888, 2.83], [-3.076, 3.552, 2.83], [-4.614, 0.888, 2.83], [-1.525, 0.886, 4.737], [-9.237, -1.784, 4.743], [-10.761, 0.878, 4.748], [-6.162, 3.561, 4.711], [-7.701, 0.893, 4.733], [-3.063, 3.556, 4.718], [-4.609, 0.9, 4.714], [-10.761, -0.895, 5.393], [-7.707, -0.886, 5.344], [-9.238, 1.772, 5.386], [-4.612, -0.886, 5.3], [-6.155, 1.788, 5.322], [-1.524, 4.438, 5.364], [-3.062, 1.782, 5.333], [-4.613, -0.894, 7.159], [-6.151, 1.794, 7.198], [-3.05, 1.782, 7.216], [-7.714, -0.884, 7.235], [-1.526, 4.442, 7.27], [-9.247, 1.774, 7.315], [-10.757, -0.893, 7.328], [-6.147, 0.002, 7.759], [-4.591, 2.667, 7.804], [-3.099, -0.006, 7.806], [-7.689, 2.669, 7.87], [-1.533, 2.675, 7.913], [-9.221, 0.002, 7.96], [-0.016, 0.002, 7.987], [-6.141, -0.001, 9.594], [-3.174, -0.026, 9.656], [-4.553, 2.649, 9.69], [-7.672, 2.68, 9.768], [-1.544, 2.69, 9.845], [-9.188, 0.016, 9.937], [-0.052, 0.004, 9.985], [-6.084, 1.747, 10.24], [-4.718, -0.927, 10.328], [-3.055, 1.68, 10.346], [-7.565, -0.873, 10.363], [-1.73, 4.473, 10.451], [-0.007, 1.84, 10.57], [-9.168, 1.824, 10.589], [-5.526, -1.25, 12.119], [-2.782, 1.146, 12.178], [-6.877, -0.84, 12.176], [-2.447, -0.298, 12.229], [-8.998, 1.897, 12.445], [-6.569, 1.636, 12.839], [-0.404, 0.16, 12.821], [-8.904, -0.461, 12.819], [-3.608, 3.226, 12.866], [-3.345, 0.633, 14.274], [-6.183, -1.104, 14.323], [-0.862, 2.785, 14.316], [-8.894, 2.111, 14.572], [-5.693, 0.977, 15.008], [-6.578, 2.071, 15.088], [-9.424, -0.079, 15.124], [-8.408, -1.028, 15.13], [-0.37, 4.862, 15.122], [-1.14, 0.702, 15.102], [-3.955, 3.93, 15.1], [-3.044, 2.86, 15.1], [-10.384, 0.975, 16.751], [-7.361, 3.249, 16.736], [-2.042, 1.836, 16.716], [-4.896, -0.264, 16.694], [-10.181, -1.634, 16.774], [-7.543, 0.534, 16.755], [-2.174, 4.478, 16.74], [-4.778, 2.391, 16.696], [-9.332, -0.02, 18.342], [-6.596, 2.017, 18.345], [-1.236, 0.654, 18.37], [-3.938, 3.982, 18.322], [-0.367, 4.876, 18.382], [-8.39, -1.065, 18.341], [-3.025, 2.91, 18.329], [-5.726, 0.909, 18.335], [-0.805, 2.765, 19.144], [-8.868, 2.117, 19.097], [-3.485, 0.782, 19.105], [-6.16, -1.206, 19.12], [-8.86, -0.546, 20.599], [-6.176, 1.453, 20.602], [-0.794, 0.111, 20.648], [-3.494, 3.44, 20.594], [-9.278, 2.678, 21.373], [-6.635, -0.682, 21.358], [-1.264, 3.298, 21.393], [-3.916, 1.34, 21.361], [-0.32, 2.26, 21.398], [-8.428, 1.563, 21.354], [-3.063, 0.222, 21.372], [-5.7, 3.58, 21.368], [-10.044, -1.414, 23.015], [-7.65, 0.363, 22.982], [-2.306, 4.313, 23.006], [-4.695, 2.532, 23.016], [-10.265, 1.223, 23.018], [-7.426, 3.049, 22.956], [-2.083, 1.677, 23.006], [-4.921, -0.151, 22.95]]}, "structure_relaxed_in_r2scan": {"lattice_angstrom": [[0.0, 5.327, 0.0], [-10.765, -2.664, 0.0], [2.233, -0.848, 38.248]], "species": ["C", "C", "C", "C", "C", "C", "C", "C", "Sc", "Sc", "Sc", "Sc", "Sc", "Sc", "C", "C", "C", "C", "C", "C", "C", "Si", "Si", "Si", "Si", "Si", "Si", "Si", "C", "C", "C", "C", "C", "C", "C", "Si", "Si", "Si", "Si", "Si", "Si", "Si", "C", "C", "C", "C", "C", "C", "C", "Si", "Si", "Si", "Si", "Si", "Si", "Si", "C", "C", "C", "C", "C", "C", "C", "Si", "Si", "Si", "Si", "Si", "Si", "Si", "C", "C", "C", "C", "C", "C", "C", "Si", "Si", "Si", "Si", "Si", "Si", "Si", "C", "C", "C", "C", "C", "C", "C", "Si", "Si", "Si", "Si", "Si", "Si", "Si", "C", "C", "C", "C", "C", "C", "C", "Si", "Si", "Si", "Si", "Si", "Si", "Si", "C", "C", "C", "C", "C", "C", "C", "Si", "Si", "Si", "Si", "Si", "Si", "Si", "C", "C", "C", "C", "C", "C", "C", "Si", "Si", "Si", "Si", "Si", "Si", "Si", "C", "C", "C", "C", "C", "Sc", "Sc", "Sc", "Sc", "Sc", "Sc", "Sc", "Sc", "C", "C", "C", "C", "C", "C", "C", "C", "Ru", "Ru", "Ru", "Ru", "Sc", "Sc", "Sc", "Sc", "C", "C", "C", "C", "C", "C", "C", "C", "Sc", "Sc", "Sc", "Sc", "Sc", "Sc", "Sc", "Sc", "C", "C", "C", "C", "C", "C", "C", "C", "Ru", "Ru", "Ru", "Ru", "Sc", "Sc", "Sc", "Sc"], "cartesian_positions_angstrom": [[-10.688, 2.446, -13.694], [-6.2, 2.08, -13.684], [-2.626, 3.029, -13.679], [-3.519, 4.179, -13.677], [-8.96, 0.086, -13.643], [-7.9, -0.841, -13.598], [-5.438, 0.938, -13.625], [-0.667, 0.935, -13.593], [-3.1, 0.924, -12.818], [-5.849, -1.294, -12.665], [-0.204, 3.187, -12.598], [-7.507, 0.955, -12.079], [-9.362, -1.81, -12.067], [-3.043, 3.585, -11.603], [-7.713, 2.636, -10.468], [-9.244, -0.028, -10.462], [-6.187, -0.009, -10.44], [-4.604, 2.698, -10.421], [-3.062, 0.031, -10.398], [-1.515, 2.689, -10.379], [-10.72, 2.656, -10.372], [-6.13, 1.79, -9.812], [-7.694, -0.921, -9.795], [-0.009, 1.765, -9.766], [-9.241, 1.735, -9.762], [-4.67, -0.826, -9.743], [-1.456, 4.498, -9.723], [-3.059, 1.754, -9.726], [-6.153, 1.776, -7.9], [-7.7, -0.902, -7.89], [-9.219, 1.757, -7.866], [-4.621, -0.877, -7.861], [-10.765, -0.886, -7.864], [-3.075, 1.782, -7.852], [-1.532, 4.449, -7.845], [-7.686, 0.876, -7.257], [-9.23, -1.787, -7.249], [-6.163, 3.547, -7.254], [-3.075, 3.562, -7.241], [-4.621, 0.898, -7.24], [-10.758, 0.884, -7.231], [-1.531, 0.894, -7.224], [-1.539, 0.892, -5.337], [-9.226, -1.778, -5.35], [-10.764, 0.886, -5.34], [-6.153, 3.548, -5.355], [-7.685, 0.884, -5.356], [-3.079, 3.556, -5.347], [-4.616, 0.89, -5.348], [-10.763, -0.89, -4.722], [-7.689, -0.889, -4.729], [-9.224, 1.774, -4.727], [-4.618, -0.888, -4.726], [-6.153, 1.774, -4.726], [-1.537, 4.44, -4.723], [-3.078, 1.779, -4.724], [-10.765, -0.888, -2.836], [-7.69, -0.888, -2.836], [-9.227, 1.776, -2.836], [-4.614, -0.888, -2.836], [-6.152, 1.776, -2.836], [-1.538, 4.44, -2.836], [-3.076, 1.776, -2.836], [-9.227, 0.0, -2.205], [-6.152, 0.0, -2.205], [-7.69, 2.664, -2.205], [-3.076, 0.0, -2.205], [-4.614, 2.664, -2.205], [0.0, 0.0, -2.205], [-1.538, 2.664, -2.205], [-9.227, 0.0, -0.312], [-6.152, 0.0, -0.312], [-7.69, 2.664, -0.312], [-3.076, 0.0, -0.312], [-4.614, 2.664, -0.312], [0.0, 0.0, -0.312], [-1.538, 2.664, -0.312], [-10.765, -0.888, 0.312], [-7.69, -0.888, 0.312], [-9.227, 1.776, 0.312], [-4.614, -0.888, 0.312], [-6.152, 1.776, 0.312], [-1.538, 4.44, 0.312], [-3.076, 1.776, 0.312], [-10.765, -0.888, 2.199], [-7.69, -0.888, 2.199], [-9.227, 1.776, 2.199], [-4.614, -0.888, 2.199], [-6.152, 1.776, 2.199], [-1.538, 4.44, 2.199], [-3.076, 1.776, 2.199], [-1.538, 0.888, 2.83], [-9.227, -1.776, 2.83], [-10.765, 0.888, 2.83], [-6.152, 3.552, 2.83], [-7.69, 0.888, 2.83], [-3.076, 3.552, 2.83], [-4.614, 0.888, 2.83], [-1.529, 0.886, 4.73], [-9.236, -1.784, 4.737], [-10.756, 0.876, 4.741], [-6.167, 3.559, 4.708], [-7.697, 0.888, 4.732], [-3.064, 3.56, 4.713], [-4.617, 0.896, 4.712], [-10.761, -0.897, 5.386], [-7.706, -0.889, 5.354], [-9.233, 1.772, 5.385], [-4.618, -0.889, 5.302], [-6.159, 1.789, 5.333], [-1.521, 4.437, 5.355], [-3.067, 1.783, 5.324], [-4.616, -0.89, 7.158], [-6.152, 1.792, 7.209], [-3.056, 1.78, 7.198], [-7.705, -0.879, 7.243], [-1.533, 4.434, 7.253], [-9.24, 1.77, 7.308], [-10.766, -0.899, 7.312], [-6.143, 0.006, 7.792], [-4.588, 2.668, 7.805], [-3.1, -0.005, 7.796], [-7.689, 2.672, 7.884], [-1.538, 2.667, 7.908], [-9.228, -0.004, 7.95], [-0.019, -0.008, 7.968], [-6.138, 0.007, 9.636], [-3.164, -0.037, 9.635], [-4.548, 2.65, 9.683], [-7.678, 2.678, 9.779], [-1.554, 2.661, 9.839], [-9.201, 0.008, 9.908], [-0.06, -0.011, 9.951], [-6.071, 1.779, 10.289], [-4.701, -0.937, 10.329], [-3.064, 1.663, 10.346], [-7.583, -0.872, 10.367], [-1.728, 4.445, 10.429], [-0.014, 1.819, 10.561], [-9.187, 1.808, 10.584], [-5.601, -1.375, 12.127], [-2.85, 1.085, 12.174], [-6.922, -0.903, 12.207], [-2.476, -0.382, 12.194], [-9.073, 1.864, 12.441], [-6.616, 1.574, 12.848], [-0.466, 0.143, 12.834], [-8.93, -0.536, 12.921], [-3.63, 3.164, 12.843], [-3.343, 0.607, 14.251], [-6.213, -1.153, 14.344], [-0.87, 2.76, 14.372], [-8.94, 2.084, 14.573], [-5.766, 0.941, 15.035], [-6.617, 2.055, 15.121], [-9.405, -0.062, 15.193], [-8.466, -1.102, 15.194], [-0.413, 4.82, 15.166], [-1.181, 0.649, 15.118], [-3.986, 3.912, 15.108], [-3.09, 2.842, 15.102], [-10.417, 0.95, 16.788], [-7.404, 3.222, 16.768], [-2.18, 1.736, 16.728], [-4.832, -0.21, 16.708], [-10.206, -1.669, 16.798], [-7.59, 0.523, 16.77], [-2.194, 4.409, 16.752], [-4.855, 2.42, 16.711], [-9.362, -0.032, 18.372], [-6.63, 2.004, 18.367], [-1.284, 0.608, 18.396], [-3.961, 3.962, 18.356], [-0.409, 4.836, 18.397], [-8.435, -1.101, 18.368], [-3.083, 2.873, 18.362], [-5.747, 0.907, 18.364], [-0.836, 2.72, 19.157], [-8.898, 2.102, 19.129], [-3.521, 0.749, 19.131], [-6.198, -1.206, 19.131], [-8.891, -0.554, 20.633], [-6.21, 1.441, 20.626], [-0.826, 0.073, 20.659], [-3.529, 3.402, 20.634], [-9.33, 2.655, 21.403], [-6.651, -0.686, 21.385], [-1.288, 3.268, 21.409], [-3.965, 1.29, 21.385], [-0.367, 2.215, 21.422], [-8.454, 1.565, 21.381], [-3.094, 0.193, 21.396], [-5.76, 3.553, 21.383], [-10.158, -1.498, 23.033], [-7.587, 0.417, 23.018], [-2.266, 4.34, 23.013], [-4.819, 2.434, 23.03], [-10.26, 1.154, 23.066], [-7.504, 3.085, 23.001], [-2.157, 1.685, 23.048], [-4.916, -0.233, 22.99]]}}], "notes_on_the_results": {"notes": ["the search could add or remove atoms at the chemical potentials given, as if from a reservoir, and the interface energy includes what that gained; had the two crystals been their only source, with pure elements left over, the same cells would give 2.36 J/m², or less if those elements reacted in turn"]}, "run_times": ["structure search with the learned potential PET-MAD, 2 runs (201 to 259 atoms): 1,835 to 2,048 s each on 16 vCPUs (AMD EPYC).", "r²SCAN relaxation in our DFT code, 2 runs (201 to 259 atoms): 669 to 1,073 s each on 16 vCPUs (AMD EPYC, Intel Xeon).", "r²SCAN single point in our DFT code (259 atoms): 3,518 s on 16 vCPUs (Intel Xeon).", "r²SCAN single point in our DFT code (201 atoms): 197 s on 16 vCPUs (AMD EPYC)."]}